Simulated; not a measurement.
{"material": "amorphous Ge₄₆Zn₃₄Ti₂₀ oxide", "family": "optical oxide films and glasses", "design": {"base": "Ge", "second": "Zn", "second_percent": 34, "third": "Ti", "third_percent": 20, "fourth": null, "fourth_percent": 0}, "nominal_atomic_percent": {"Ge": 17.29, "O": 62.41, "Ti": 7.52, "Zn": 12.78}, "method": "One cell of this glass, which learned potentials quenched from the melt and DFT then relaxed. One cell's values scatter about the glass's. Springs kept the hot anions from pairing. So fast a quench leaves more disorder than a real glass has, and the composition may really crystallise or unmix. VASP then calculated the cells in r²SCAN+rVV10 at one k-point, without spin. A cell counts as relaxed if no force is over 0.15 eV/Å. A learned potential proposes how the ions follow a strain or a field, and directions in which it slides are pinned. That can leave one cell's modulus a fifth too high. The moduli are Voigt's averages, an upper bound. Neighbours are counted within 1.32 times the cation's usual distance to its three nearest anions, and their means are over the cations. The mean bond length averages each kind of bond's median. The formation energy is from the elements' crystals and molecules, whose runs had their own cutoff and k-meshes, with no correction. The electrons' responses are plain r²SCAN's. The spectrum is of independent electrons on a finer mesh, with the empty bands raised by HSE06's shift. Tauc's line is fitted where α is 30,000 to 200,000 per cm, and no gap is given where it ends well below the cells' lowest transitions. The index is at 633 nm, from ε∞ in a finite field, with that spectrum's dispersion.", "check_against_measurements": {"summary": "Against measurements on dense films and bulk glasses of oxides and oxynitrides, this method's mean error, and its root-mean-square error in a change, were: density 1% low and 5% (45 cases); Young's modulus 18% low and 21% (29 cases); index 1% high and 3% (34 cases); dielectric constant κ 3% low and 37% (76 cases); Tauc gap 13% low and 23% (31 cases, and 1 with no value). Over amorphous materials of all sorts, they were 1% high and 2% for 50 bond lengths, and 1% high and 13% for 53 coordination numbers. No formation energy or thermal conductivity was compared.", "properties": {"density": {"bar": "met", "least_change_taken_as_resolved": "12%"}, "Young's modulus": {"bar": "missed, with an error in a change of 21% (23% among films), against a bar of 11% and 64% for predicting no change", "least_change_taken_as_resolved": "26%"}, "refractive index": {"bar": "missed, with an error in a change of 4.1% among films, against a bar of 3.5% and 19% for predicting no change", "least_change_taken_as_resolved": "7%"}, "dielectric constant κ": {"bar": "missed, with an error in a change of 37% (45% among films), against a bar of 15% and 90% for predicting no change", "least_change_taken_as_resolved": "57%"}, "Tauc gap": {"bar": "missed, with an error in a change of 23%, against a bar of 9% and 39% for predicting no change", "least_change_taken_as_resolved": "26%"}, "mean bond length": {"bar": "missed, with an error in a change of 2.7% among films, against a bar of 2% and 22% for predicting no change", "least_change_taken_as_resolved": "4%"}, "mean coordination number": {"bar": "missed, with an error in a change of 13% (15% among films), against a bar of 10% and 69% for predicting no change", "least_change_taken_as_resolved": "17%"}}}, "atoms_in_the_cell": {"Ge": 18, "O": 63, "Ti": 7, "Zn": 13}, "density_g_per_cm3": 4.456, "youngs_modulus_gpa": 74.719, "mean_coordination": 4.474, "mean_bond_length_angstrom": 1.873, "formation_energy_ev_per_atom": -2.023, "static_dielectric_constant": 11.662, "refractive_index": 1.895, "tauc_gap_ev": 4.305, "bulk_modulus_gpa": 66.978, "shear_modulus_gpa": 28.43, "electronic_dielectric_constant": 3.474, "hse06_gap_between_levels_at_gamma_ev": 4.127, "failures": [], "structure_from_the_learned_potential": {"cubic_cell_side_angstrom": 10.973, "positions_angstrom": {"Ge": [[10.109, 10.322, 0.726], [9.943, 0.901, 6.185], [4.664, 0.288, 10.676], [5.634, 4.533, 6.955], [8.761, 3.49, 5.917], [5.081, 7.362, 0.872], [1.74, 8.098, 8.242], [7.077, 4.047, 3.238], [7.949, 8.116, 7.834], [10.937, 7.533, 2.332], [2.557, 9.031, 10.89], [3.114, 2.699, 1.263], [4.825, 1.553, 6.964], [2.677, 8.296, 3.163], [8.072, 9.32, 5.014], [1.807, 5.116, 8.374], [9.603, 5.351, 8.535], [10.578, 1.199, 9.268]], "O": [[4.74, 9.141, 6.761], [8.361, 10.268, 0.623], [4.724, 0.842, 5.34], [2.855, 6.846, 4.275], [9.387, 1.076, 7.956], [3.771, 4.53, 3.814], [6.479, 7.521, 8.587], [5.499, 4.669, 8.664], [6.692, 10.298, 5.286], [0.605, 0.088, 6.214], [9.921, 3.579, 1.687], [2.736, 9.49, 8.183], [10.433, 2.531, 5.572], [7.658, 1.56, 10.144], [2.465, 2.269, 4.946], [6.531, 8.171, 1.408], [2.811, 4.046, 9.263], [5.677, 10.567, 9.425], [1.819, 2.044, 0.261], [1.59, 3.27, 2.367], [2.178, 9.035, 1.618], [9.545, 6.555, 2.739], [5.489, 10.791, 1.18], [1.038, 1.605, 8.42], [3.227, 9.594, 4.178], [10.41, 8.663, 1.14], [6.403, 1.497, 7.636], [1.72, 4.821, 6.674], [6.081, 2.925, 4.114], [7.226, 0.577, 2.859], [4.438, 2.052, 10.904], [3.399, 4.428, 1.101], [1.271, 8.263, 9.986], [5.081, 5.864, 5.963], [0.258, 5.296, 9.186], [10.252, 2.399, 10.492], [9.504, 10.306, 5.292], [8.432, 4.773, 9.719], [8.114, 7.924, 6.058], [5.608, 5.911, 0.101], [8.271, 1.742, 5.809], [0.828, 7.901, 6.716], [9.235, 7.072, 8.419], [1.247, 6.399, 1.887], [7.096, 3.389, 1.607], [2.707, 6.637, 8.392], [4.004, 7.13, 2.248], [7.287, 4.28, 6.542], [3.002, 10.705, 10.601], [5.425, 8.052, 4.336], [8.092, 8.958, 3.3], [6.466, 5.709, 3.295], [0.862, 4.993, 4.15], [8.069, 9.789, 8.236], [4.079, 1.975, 2.561], [8.61, 4.106, 4.189], [10.65, 0.642, 1.776], [10.707, 10.611, 10.077], [9.778, 4.501, 7.003], [3.608, 1.13, 8.081], [4.567, 3.224, 6.379], [4.166, 8.254, 10.573], [0.781, 8.328, 3.727]], "Ti": [[4.814, 6.379, 4.269], [2.232, 5.044, 2.76], [3.995, 2.716, 4.36], [0.161, 2.358, 1.256], [7.355, 0.491, 8.817], [7.134, 10.051, 1.879], [4.845, 9.677, 5.178]], "Zn": [[1.11, 3.43, 5.517], [8.417, 3.215, 0.037], [6.842, 1.18, 4.674], [1.42, 6.385, 5.559], [5.966, 1.781, 1.85], [2.587, 2.162, 9.422], [10.185, 4.737, 3.167], [4.284, 4.715, 10.288], [4.927, 8.834, 8.624], [2.028, 0.151, 7.463], [6.818, 5.836, 9.53], [7.685, 7.133, 2.704], [0.403, 9.356, 5.377]]}}, "structure_relaxed_by_dft": {"cubic_cell_side_angstrom": 10.926, "positions_angstrom": {"Ge": [[10.059, 10.274, 0.692], [9.888, 0.892, 6.154], [4.645, 0.275, 10.603], [5.616, 4.534, 6.941], [8.728, 3.479, 5.905], [5.051, 7.339, 0.854], [1.697, 8.043, 8.207], [7.034, 4.036, 3.232], [7.946, 8.083, 7.789], [10.886, 7.498, 2.292], [2.503, 9.001, 10.793], [3.08, 2.663, 1.276], [4.817, 1.555, 6.952], [2.656, 8.281, 3.122], [8.028, 9.265, 4.979], [1.84, 5.088, 8.346], [9.592, 5.327, 8.533], [10.552, 1.22, 9.213]], "O": [[4.607, 9.066, 6.705], [8.306, 10.245, 0.563], [4.724, 0.849, 5.326], [2.856, 6.85, 4.269], [9.332, 1.092, 7.932], [3.745, 4.518, 3.818], [6.461, 7.489, 8.529], [5.508, 4.647, 8.654], [6.658, 10.242, 5.329], [0.59, 0.066, 6.218], [9.859, 3.574, 1.68], [2.686, 9.452, 8.25], [10.39, 2.52, 5.53], [7.604, 1.563, 10.131], [2.462, 2.206, 4.962], [6.509, 8.143, 1.375], [2.835, 4.02, 9.247], [5.667, 10.507, 9.353], [1.786, 2.031, 0.253], [1.575, 3.234, 2.381], [2.112, 8.982, 1.572], [9.503, 6.513, 2.729], [5.448, 10.722, 1.163], [1.039, 1.663, 8.339], [3.233, 9.607, 4.091], [10.305, 8.603, 1.103], [6.396, 1.55, 7.629], [1.744, 4.787, 6.646], [6.044, 2.93, 4.138], [7.189, 0.572, 2.845], [4.432, 2.05, 10.869], [3.373, 4.404, 1.115], [1.207, 8.16, 9.95], [5.051, 5.869, 5.954], [0.3, 5.292, 9.175], [10.204, 2.401, 10.45], [9.46, 10.266, 5.225], [8.421, 4.769, 9.728], [8.12, 7.86, 6.014], [5.607, 5.869, 0.133], [8.221, 1.735, 5.787], [0.808, 7.861, 6.672], [9.233, 7.055, 8.407], [1.242, 6.354, 1.865], [7.043, 3.382, 1.598], [2.734, 6.619, 8.332], [3.976, 7.115, 2.236], [7.274, 4.312, 6.529], [2.968, 10.689, 10.584], [5.441, 8.045, 4.298], [8.05, 8.923, 3.261], [6.413, 5.697, 3.272], [0.881, 4.958, 4.13], [8.069, 9.762, 8.166], [4.067, 1.956, 2.57], [8.569, 4.106, 4.178], [10.579, 0.627, 1.772], [10.708, 10.573, 10.011], [9.764, 4.467, 7.003], [3.621, 1.085, 8.078], [4.526, 3.23, 6.379], [4.135, 8.227, 10.506], [0.771, 8.299, 3.696]], "Ti": [[4.795, 6.379, 4.259], [2.241, 5.019, 2.733], [3.974, 2.707, 4.358], [0.14, 2.343, 1.264], [7.334, 0.5, 8.786], [7.103, 10.009, 1.848], [4.81, 9.64, 5.139]], "Zn": [[1.124, 3.396, 5.507], [8.377, 3.209, 0.066], [6.804, 1.164, 4.653], [1.426, 6.351, 5.533], [5.931, 1.765, 1.801], [2.59, 2.141, 9.383], [10.155, 4.706, 3.175], [4.318, 4.652, 10.269], [4.893, 8.757, 8.562], [2.024, 0.149, 7.443], [6.821, 5.842, 9.515], [7.659, 7.087, 2.652], [0.376, 9.313, 5.336]]}}, "run_times": ["melt and quench on the learned potential PET-MAD-S 1.6 (with VASP's single points, to correct its pressure), 6 runs (98 to 101 atoms): 6,883 to 9,855 s each on 4 vCPUs (AMD EPYC, Intel Xeon).", "r²SCAN+rVV10 relaxation in VASP, 6 runs (98 to 101 atoms): 897 to 2,594 s each on 16 vCPUs (AMD EPYC, Intel Xeon).", "r²SCAN response to a field in VASP, 4 runs (101 atoms): 1,304 to 2,882 s each on 16 vCPUs (AMD EPYC, Intel Xeon).", "r²SCAN+rVV10 force constants in VASP, 4 runs (101 atoms): 1,126 to 1,982 s each on 16 vCPUs (AMD EPYC, Intel Xeon).", "r²SCAN+rVV10 elastic constants in VASP, 6 runs (98 to 101 atoms): 1,934 to 3,219 s each on 16 vCPUs (AMD EPYC, Intel Xeon).", "HSE06 levels in VASP, 4 runs (101 atoms): 372 to 444 s each on 16 vCPUs (AMD EPYC).", "r²SCAN optical spectrum in VASP, 4 runs (101 atoms): 656 to 1,270 s each on 16 vCPUs (AMD EPYC, Intel Xeon)."]}